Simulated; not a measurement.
{"formula": "PrInO3", "space_group": "Pnma", "property": "point defect", "of": {"defect": "Tm on Pr's site"}, "method": {"name": "r²SCAN supercell at one k-point, searched from several starting structures in PBEsol, relaxed in VASP, given its energies by single points in our DFT code, corrected for its size, and set against HSE06's band edges, with the 4f electrons of Tm held in the core, as many as Tm³⁺ has", "program": "VASP 6.6.1 for the supercells' structures, with our DFT code for their energies, our DFT code for the band edges and the permittivity, and pydefect 0.10.1 for the correction", "known_error": "This sort of defect wasn't checked systematically, but donors' levels deeper than 0.1 eV were 0.4 eV from measured ones on average, and anion vacancies' 0.6 eV; any level at which the 4f shell of Tm gains or loses an electron is missing, and so is any charge that needs one; formation energies were 0.5 eV off for Schottky and Frenkel pairs, nearly all in halides, and a like calculation of neutral oxygen vacancies was 0.8 eV off. All those tests but the oxygen vacancies' had VASP's energies for the supercells, and not our DFT code's. The cells weren't relaxed again in our DFT code, which would usually change the energies only slightly."}, "notes": ["Charges from +2 to −2 were calculated, in a supercell of 80 atoms whose images lie 11.4 Å apart. There, at one mean-value k-point, away from Γ, VASP relaxed 17 defect structures with PBEsol, and then, with r²SCAN, the best at each charge that the defect held. A relaxation stops, often at its first step in the second functional, once it is predicted to gain under 4 meV more in the first or 8 meV in the second, and that gain is counted. One that runs out of steps may have up to 50 meV left. The size correction (after Kumagai and Oba) uses a static permittivity of 18 to 22 by axis.", "Aligned by the mean electrostatic potential, HSE06's valence-band top lies 0.67 eV below r²SCAN's, and its conduction-band bottom 0.14 eV above r²SCAN's, whose gap is 3.40 eV with the supercell's settings. The 4f electrons of Pr are held in the core, so any band edge, level or trapping that they would bring is left out. Unless it is said below, a deep level stays put while those edges move, so its depth changes by that edge's shift.", "The competing phases have Pr only as trivalent, so a real phase with another valence could raise the defect's least cost.", "O₂ is taken as no richer than at 1000 K and 1 bar, and all else is at 0 K.", "An electron that might trap itself beside it wasn't sought. This Tm has no valence electron left to give once the defect's charge is 0, so at +2 the further holes are on the host's atoms. Only the nearest neighbours are listed, so longer bonds may be left out. HSE06 often makes so wide a gap too narrow, by a few tenths of an eV or, in the widest, by over 2 eV, so levels may lie further from one edge or both than is given, and one just inside the true gap may be missed. The edges' error also passes into the formation energies of charged states, and of those with a shallow or localised carrier.", "The remaining notes are on the crystal's structure and ground state.", "Pr is calculated as trivalent, with its 4f electrons held in the core, so their moment and levels are left out. Its PAW file is pslibrary's, regenerated with an added f projector that was set by agreement with VASP.", "Pr's filled 4f level can really lie above the anions' bands, and narrow the gap greatly.", "The gap in r²SCAN is usually too narrow, unless a real 4f level lies inside it."], "caution": "Some of these results are doubtful; see the notes after them.", "values": {"host_band_gap_eV": 4.21, "stable_charges": [0], "further_charges_may_be_stable": true, "transition_levels": [], "formation_energy_with_fermi_level_at_valence_band_top_eV": {"0": 0.58}, "formation_energy_with_fermi_level_in_mid_gap_eV": 0.58, "growth_for_these_energies": {"favours_the_defect": "most", "chemical_potentials_from_elements_at_0_K_eV": {"Tm": -8.39, "Pr": -7.38}, "in_equilibrium_with": ["solid In₂O₃ from the Materials Project", "solid Tm₂O₃ from the Materials Project"]}}, "structure": {"cell": {"a": 5.958, "b": 8.205, "c": 5.676}, "sites": [["Pr", "4c", 0.0606, 0.25, 0.4812], ["In", "4a", 0, 0, 0], ["O", "4c", 0.4526, 0.25, 0.6182], ["O", "8d", 0.1971, 0.5618, 0.6945]], "relaxed_in": "r²SCAN", "starting_structure": "a calculated one from the Materials Project"}, "ground_state": {"method": "r²SCAN", "program": "our DFT code", "energy_above_hull_meV_per_atom": 0, "magnetic_order_without_4f_moments": "none"}, "notes_on_the_results": {"notes": ["The formation energies and levels are from single points in our DFT code with r²SCAN, at the same k-point, on the structures that VASP relaxed: the perfect cell's and the defect's at charges of +2 and 0, and also as the trapped hole distorts it. The elements' energies are our DFT code's too, as the chemical potentials are. The structures, the spins, the orbitals that decide which states count and the relaxation that follows a capture are VASP's. So are r²SCAN's own gap and band edges above, and the energy by which the perfect crystal traps a carrier, which therefore compares only roughly with the energies here. Our DFT code holds the 4f electrons of Pr and Tm in the core too, with an f projector that was set by agreement with VASP.", "At a charge of 0, it has 6 O at 2.23 to 2.50 Å, where Pr had 6 O at 2.36 to 2.67 Å. At a charge of +2, it has 6 O at 2.17 to 2.30 Å, where Pr had 6 O at 2.36 to 2.67 Å, and lies 0.5 Å off the site, and 2 O atoms have moved 0.9 Å off their sites, and two O have formed a bond of 1.55 Å. At a charge of +1 the defect has the localised hole. It is shared by two O, which close from 2.95 to 2.46 Å and hold 40% of its orbital each.", "The following capture's numbers are only for information, and aren't settled, since the energy of one of its two charges isn't. At a charge of +1 the defect can capture an electron from the conduction-band bottom, which frees 3.81 eV. The atoms then move, by 4.2 amu^½ Å in mass-weighted distance, and give 1.21 eV to phonons, so the emission peaks at 2.60 eV. Of that relaxation, 0.32 eV is the correction for the cell's size, mostly for the ions' polarisation beyond it. The motion and its forces are only those within the cell. By the forces that set off that motion, the phonons' mean energy is 43 meV, and so the Huang–Rhys factor is 28. That makes the band 0.54 eV wide at half its height in the cold, and 0.65 eV at 300 K. The two states' parabolas cross 1.4 eV up, which is the classical barrier to capture without light. Any error in HSE06's gap passes into these energies.", "The 4f electrons of Tm are held in the core, so any band edge, level or trapping that they would bring is left out. A real Pr ion may take a hole itself, and turn tetravalent, so a state or level that has holes on other atoms may not be real.", "A hole traps itself beside it by 0.40 eV, and in the perfect crystal by 0.27 eV, both by VASP, so the defect hardly binds it, and the energy and levels at a charge of +1 aren't counted. Whether a charge more positive than 0 is stable isn't known, since that turns on an energy that this method can't give.", "These numbers aren't settled, and are only for information. With the Fermi level at the valence-band top, the formation energy came out at −0.07 eV at a charge of +2 and 0.18 eV at +1. A localised carrier's energy is from an orbital of the distorted cell without it, and moves with its band edge from r²SCAN to HSE06. Counted from the valence-band top, the runs put the level (+2/+1) at 0.24 eV and the level (+1/0) at 0.40 eV.", "The remaining notes are on the crystal's structure and ground state.", "Learned potentials relaxed some other structures of this formula and put them higher, and DFT didn't calculate them, so one may still be lower."]}, "run_times": {"this_property": ["Our DFT code, r²SCAN single point (20 atoms, 36 k-points): 7 s on 4 vCPUs (AMD EPYC 9R45).", "Our DFT code, r²SCAN single point, 4 runs (80 atoms, 1 k-point): from 11 s (charged cell) to 17 s on 16 vCPUs (Intel Xeon), summing to 52 s.", "Our DFT code, HSE06 single point with band energies (20 atoms, 24 k-points, bands at 2 k-points): 57 s on 16 vCPUs (AMD EPYC).", "Our DFT code, r²SCAN single point with band energies (20 atoms, 64 k-points, bands at 4 k-points): 18 s on 4 vCPUs (Intel Xeon 6975P-C).", "Our DFT code, r²SCAN single point with band energies (20 atoms, 64 k-points, bands at 14 k-points): 7 s on 16 vCPUs (Intel Xeon).", "Our DFT code, r²SCAN DFPT Γ-point phonons, permittivity and Born charges with their ground state (20 atoms, 36 k-points, 144-point k-mesh for the field's response in a reduced basis): 27 min on 4 vCPUs (Intel Xeon 6975P-C).", "pydefect, finite-size charge corrections, 24 runs: 2 to 4 s each on 4 vCPUs (AMD EPYC), summing to 64 s.", "Its runs, timed or not, include those on the perfect crystal, and any on an element, but not those behind its hull of competing phases."]}}